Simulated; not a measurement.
{"formula": "NiV2S4", "space_group": "C2/m", "property": "phonon-limited electrical resistivity", "method": {"name": "An attempt at harmonic phonons and their coupling to the electrons by linear response in r²SCAN, without spin–orbit coupling, and then at the Boltzmann equation, whose result our own script scales to the converged plasma energy", "program": "dft", "known_error": "In our tests it gave 0.35 to 1.6 times the measured resistivities of 37 compounds, and typically 0.85 times."}, "notes": ["The DFT code relaxed the crystal again in r²SCAN, where its volume is 8.4% smaller, its cell's proportions change by 6% and its atoms move by up to 0.12 Å. Linear response gave its harmonic phonons and their coupling to the electrons, on a mesh that stands for a supercell 13 Å wide. The electrons' smearing of 0.4 eV, with which the phonons were calculated, can hide a weak charge-density wave. For the sums over the Fermi surface, the phonons and their coupling were interpolated onto a much denser mesh.", "Spin fluctuations are left out, and if they are strong here they would add to the resistivity.", "The remaining notes are on the crystal's structure and ground state.", "Without a U, r²SCAN can turn an insulating sulfide or selenide with moments into a metal, as r²SCAN did GaV₄S₈ in our tests, though most such metals had no gap in HSE06 either.", "r²SCAN can give a metal moments that are too large, or that the real one lacks, and can choose the wrong order."], "caution": "Some of these results are doubtful; see the notes after them.", "structure": {"cell": {"a": 12.39, "b": 3.44, "c": 5.863, "beta": 115.76}, "sites": [["Ni", "2a", 0, 0, 0], ["V", "4i", 0.2623, 0, 0.2965], ["S", "4i", 0.1158, 0, 0.4477], ["S", "4i", 0.3655, 0, 0.0216]], "relaxed_in": "r²SCAN", "starting_structure": "a calculated one from the Materials Project"}, "values": {"resistivity_300K_microohm_cm": null}, "ground_state": {"method": "r²SCAN", "program": "dft", "energy_above_hull_meV_per_atom": 10, "magnetic_order": "ferrimagnetic"}, "notes_on_the_results": {"notes": ["No value is given. The ground state has moments, which a run in PBEsol didn't keep, and this calculation is of the crystal without them.", "The run for the linear response has 3.2 times as many states at the Fermi level as the ground state's, so its coupling could be that of another state. Relaxed again, its volume is 8.4% smaller, its cell's proportions change by 6% and its atoms move by up to 0.12 Å. The run's numbers follow all the same. They may be far off.", "By the Boltzmann equation, phonons give a perfect crystal 126 μΩ cm at 300 K, as the inverse of its mean conductivity. Its principal values are 89.9 along b, 117 at 21° to a and 240 at 5° to c.", "Carriers, in r²SCAN: a plasma energy of 2.41 eV, 0.68 states per eV per atom at the Fermi level, and a root mean square speed of 0.22 × 10⁶ m/s. The plasma energy is a root mean square over directions. Its principal values are 1.72 at 3° to c, 2.51 at 23° to a and 2.86 along b.", "Scattering: λ = 0.74, and λ_tr = 0.75 with each collision counted by how much it turns the current. Half of λ_tr comes from phonons under 18.7 meV. The lifetime, by Drude's formula, is 6.68 fs.", "In μΩ cm, the resistivity is 1207 λ_tr over the square of the plasma energy in eV, times 0.93 for how fully 300 K excites the phonons, and times 0.87 for the rest: the current favours the states that scatter least, and the bands change within kT of the Fermi level. With only the temperature and the phonons' excitation changed, as in Ziman's formula, it rises by 0.383% per K at 300 K, and falls to 15.8 μΩ cm at 77 K, where that formula errs high. Half of the resistivity at 77 K comes from phonons under 16.0 meV.", "The mean free path, weighted by the current, is 1.87 nm. That is so short that a real crystal's resistivity would begin to saturate, below this value. A square wire 8 nm wide along b, the best of three directions at right angles, would have 104 μΩ cm, if its walls scatter every electron diffusely. Wires in other directions may differ: in our two tests on cubic metals, they gave up to 7% more in NiAl, and about twice as much in ReO₃.", "By Drude's formula, the resistivity is scaled from the plasma energy on the Fermi surface's mesh to the converged one. The mean free path isn't scaled, and its change with the mesh isn't given. With an eighth of the points on the mesh for the Fermi surface, the resistivity comes out within 1%, and the wire's differs by under 1%. The density of states on the mesh for the Fermi surface is 3% above the converged one, so λ is probably about as much too high. The figure that is given for the states at the Fermi level is the converged one, and not the mesh's. The phonons' own mesh wasn't refined. At q = (0, 0, 0.5), q = (0.5, 0.5, 0) and q = (1, 0, −0.5) in the reciprocal axes of the cell that is given, where a distortion would double the primitive cell, the phonons are merely interpolated, so an instability there could be missed."]}, "run_times": {"this_property": ["r²SCAN single point (7 atoms, 80 k-points): 7 s on 4 vCPUs (AMD EPYC).", "r²SCAN single point (7 atoms, 960 k-points): 10 s on 16 vCPUs (AMD EPYC).", "r²SCAN relaxation, 2 runs (7 atoms, 384 k-points): 7 s (7 steps) and 9 s (2 steps) on 16 vCPUs (AMD EPYC).", "r²SCAN DFPT electron–phonon coupling with its ground state, Boltzmann resistivity and Eliashberg equations (7 atoms, 432 k-points, 16-point q-mesh, 8,192-point fine k- and q-mesh): 47 min on 60 vCPUs (Intel Xeon).", "Together these used 47 vCPU-hours."]}}